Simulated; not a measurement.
{"formula": "Y2Ta4Zn3N3", "space_group": "C2/c", "property": "orbital make-up of the electronic states", "method": {"name": "r²SCAN, with Löwdin's projections of the states", "program": "our DFT code", "known_error": "In our tests on 61 crystals, our DFT code and VASP agreed within 0.05 eV on a centre and 1 point on a share nine times in ten, but another choice of orbitals often changes a share by 10 to 60% of itself, and typically moves a centre by 0.1 eV, or by 0.3 for an early metal's d and 0.7 for a metal's p."}, "notes": ["Our DFT code projects the states on free atoms' orbitals, made orthogonal by Löwdin's method, and our own script averages over energy, so counts and shares are approximate.", "A shell's centre is the mean energy of the middle 80% of its filled states, over all its element's atoms, and its marks are the means around their 10% and 90% points. Its count includes its share of the bonds, so a formally empty shell has one too.", "What a shell has below the lowest energy that is counted, as in the 2s bands of N, O and F, is left out, so its count can be short.", "In our tests against measurement (in arXiv:1505.05245 and arXiv:2007.11150), r²SCAN put the d states of Zn and Cd 1.6 to 3.2 eV too high.", "Energies are from the Fermi level, and states are counted down to −12 eV, or −17 for Zn 3d. A shell may have gaps between its marks, so its centre is a mean and needn't be a level. Weight in a distant band can pull a mark far out, and the centre too.", "Densities of states are of both spins, and are converged to about 5%, except beside narrow peaks and in dips. Those at the Fermi level are averaged over about 0.1 eV, so beside a steep edge they take in its tail.", "The rest of the states lies in shells that aren't named, such as most elements' outer s, or in no orbital, as between the atoms. Most metals' empty p shells aren't projected on, so their neighbours' counts and shares take in part of that weight.", "The d shell of Y is wide enough to take in part of the neighbours' states, so its weight in the filled states and at the Fermi level can be too high.", "These states are calculated without spin–orbit coupling, which would split Ta 5d."], "values": {"filled_shells": {"Y 4d": {"electrons_per_atom": 2.2, "centre_eV": -2.86, "lower_mark_eV": -6.9, "upper_mark_eV": -0.5}, "Ta 5d": {"electrons_per_atom": 3.8, "centre_eV": -3.18, "lower_mark_eV": -7.0, "upper_mark_eV": -0.6}, "Zn 3d": {"electrons_per_atom": 9.9, "centre_eV": -7.36, "lower_mark_eV": -7.8, "upper_mark_eV": -7.0}, "N 2p": {"electrons_per_atom": 4.0, "centre_eV": -6.19, "lower_mark_eV": -7.6, "upper_mark_eV": -4.2}}, "states_at_the_fermi_level_per_eV_per_atom": 0.45, "mean_states_per_eV_per_atom_in_ranges_from_the_fermi_level": {"−1.5 to 0 eV": 0.4, "−0.3 to 0 eV": 0.32, "0 to 0.3 eV": 0.48, "0 to 1.5 eV": 0.46}, "shares_at_the_fermi_level_percent": {"Ta 5d": 54, "Y 4d": 28, "N 2p": 5, "Zn 3d": 1, "the rest": 12}, "states_at_the_fermi_level_per_eV_per_atom_of_its_element": {"Y 4d": 0.75, "Ta 5d": 0.73, "Zn 3d": 0.019, "N 2p": 0.093}}, "structure": {"cell": {"a": 9.571, "b": 5.523, "c": 14.013, "beta": 103.35}, "sites": [["Y", "8f", 0.0407, 0.0803, 0.883], ["Ta", "8f", 0.1103, 0.4093, 0.0802], ["Ta", "8f", 0.2264, 0.4196, 0.4199], ["Zn", "4e", 0, 0.4288, 0.25], ["Zn", "8f", 0.2451, 0.1595, 0.2511], ["N", "4c", 0.25, 0.25, 0], ["N", "8f", 0.0826, 0.2487, 0.5002]], "relaxed_in": "r²SCAN", "starting_structure": "a calculated one from the Open Quantum Materials Database"}, "ground_state": {"method": "r²SCAN", "program": "our DFT code", "energy_above_hull_meV_per_atom": 148, "magnetic_order": "none"}, "notes_on_the_results": {"notes": ["Within 1.5 eV of the Fermi level the density of states, per eV and atom and averaged over about 0.1 eV, is highest (0.60) at the lower end of that range. Within 1.5 eV of the Fermi level it is lowest (0.26) at −0.25 eV."]}, "run_times": {"this_property": ["Our DFT code, r²SCAN single point with density of states (24 atoms, 8×8×8 k-mesh, 14×14×14 k-mesh for the density of states, spin-polarised): 20 min on 16 vCPUs (Intel Xeon)."]}}